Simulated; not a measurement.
{"formula": "GdB6", "space_group": "Pm-3m", "property": "the elastic constants, and the bulk, shear and Young's moduli, in a hybrid", "method": {"name": "small strains in a hybrid, starting from the crystal as relaxed in HSEsol", "program": "dft", "run_in": "HSEsol", "in_general": "The crystal is strained slightly along each independent direction, in the hybrid that relaxed it and its own magnetic order. Each cell's atoms are relaxed on a coarse k-mesh, and r²SCAN's change of stress on a fine one corrects for that, except in a magnetic or correlated insulator, or where a strain nearly closes r²SCAN's gap. The moduli are Hill's means at 0 K. The DFT code relaxes the crystal and each strained cell's atoms, and gives the stresses. Our own scripts combine them and fit the constants."}, "caution": "Some of these results are doubtful; see the notes after them.", "structure": {"cell": {"a": 4.076}, "sites": [["Gd", "1a", 0, 0, 0], ["B", "6f", 0.1995, 0.5, 0.5]], "relaxed_in": "HSEsol", "starting_structure": "a measured one from the Crystallography Open Database"}, "values": {"bulk_modulus_in_GPa": 186, "shear_modulus_in_GPa": 102, "Young's_modulus_in_GPa": 260}, "notes_on_the_results": {"notes": ["The DFT code strained the relaxed crystal in HSEsol. Its largest moment is 7.05 μB. Its stresses are corrected for a coarse k-mesh by runs of r²SCAN. r²SCAN has next to no gap there, so that correction is rough.", "Elastic constants in GPa (atoms relaxed under strains of about 2%, averaged over magnetic domains): C₁₁ = 502, C₁₂ = 27.8, C₄₄ = 53.7.", "A polycrystal, by Hill's mean: bulk modulus 186 GPa, shear modulus 102 GPa, Young's modulus 260 GPa, Poisson's ratio 0.27. The crystal is so anisotropic that the mean is only a rough guide, since Reuss's and Voigt's bounds put the shear modulus between 77.8 and 127 GPa.", "With 175 k-points on the coarse mesh in place of 108, the bulk and shear moduli are 186 and 101 GPa, and single strains' stiffnesses move by up to 5%.", "Held at the hybrid's lattice and not its own, and with its atoms relaxed, r²SCAN gives a bulk modulus of 191 GPa and a shear modulus of 106 GPa."], "on_the_method": {"caveats": ["The DFT code strained the relaxed crystal in HSEsol. Its largest moment is 7.05 μB. Its stresses are corrected for a coarse k-mesh by runs of r²SCAN.", "r²SCAN has next to no gap there, so that correction is rough.", "With 175 k-points on the coarse mesh in place of 108, the bulk and shear moduli are 186 and 101 GPa, and single strains' stiffnesses move by up to 5%."]}}, "run_times": {"this_calculation": ["r²SCAN relaxation in a fixed cell for the elastic constants, 5 runs (14 atoms, 1,400 k-points, spin-polarised): from 67 s (3 steps) to 4.6 min (5 steps) on 16 vCPUs, summing to 13 min.", "HSEsol relaxation in a fixed cell for the elastic constants, 5 runs (14 atoms, 108 k-points, spin-polarised): from 3.5 min (4 steps) to 7.7 min (5 steps) on 16 vCPUs, summing to 26 min.", "r²SCAN single point for the elastic constants, 7 runs (14 atoms, spin-polarised): from 17 s (108 k-points) to 41 s (175 k-points) on 4 vCPUs, summing to 3.4 min.", "r²SCAN single point for the elastic constants, 7 runs (14 atoms, spin-polarised): from 13 s (175 k-points) to 75 s (1,400 k-points) on 16 vCPUs, summing to 5.1 min.", "HSEsol single point for the elastic constants, 4 runs (14 atoms, 175 k-points, spin-polarised): 1.8 to 3.0 min each on 16 vCPUs, summing to 8.9 min.", "Together these used 14 vCPU-hours."]}}